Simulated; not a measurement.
{"formula": "K2ZnSiTe4", "space_group": "I-42m", "property": "effective masses", "method": {"name": "r²SCAN+rVV10 without spin–orbit coupling or phonons, as the bare bands' conductivity masses, averaged over each edge's carriers at 300 K", "program": "The DFT code and BoltzTraP2 26.3.1", "known_error": "In our tests against HSE06 with spin–orbit coupling, r²SCAN's mean masses were 8% off for the electrons of 12 semiconductors and 13% off for the holes of nine, which were mostly too light."}, "notes": ["A carrier's mass is the harmonic mean over directions.", "The distance to the next band is the least at one k-point, among the states within 0.1 eV of the edge.", "Spin–orbit coupling on its heavy atoms can change the masses markedly.", "Coordinates of k are in the reciprocal axes of the conventional cell.", "The remaining notes are on the crystal's structure and ground state.", "Without spin–orbit coupling, a narrow gap in r²SCAN+rVV10 of a compound of Sb, Te, Hg or Tl can be too wide as well as too narrow.", "With spin–orbit coupling a gap in r²SCAN+rVV10 is usually too narrow, so it needn't be nearer the real one than the gap without."], "caution": "Some of these results are doubtful; see the notes after them.", "values": {"electron_mass_mₑ": 0.35, "electron_masses_by_direction_mₑ": {"in the ab plane": 0.35, "along c": 0.33}, "electron_density_of_states_mass_mₑ": 0.34, "effective_density_of_conduction_states_at_300_K_per_cm3": 4.9e+18, "conduction_bottom_at": "zone-boundary point k = (1, 0, 0)", "distance_to_the_next_conduction_band_eV": 2.25, "hole_mass_mₑ": 0.67, "hole_masses_by_direction_mₑ": {"in the ab plane": 0.6, "along c": 0.87}, "hole_density_of_states_mass_mₑ": 2.2, "effective_density_of_valence_states_at_300_K_per_cm3": 8.1e+19, "valence_top_at": "near k = (0.25, 0.25, 0)", "distance_to_the_next_valence_band_eV": 0.0}, "structure": {"cell": {"a": 8.49, "c": 6.897}, "sites": [["K", "4c", 0, 0.5, 0], ["Zn", "2a", 0, 0, 0], ["Si", "2b", 0, 0, 0.5], ["Te", "8i", 0.1634, 0.1634, 0.2659]], "relaxed_in": "r²SCAN+rVV10", "starting_structure": "a calculated one, made by putting other elements into a structure from the Materials Project or the Crystallography Open Database and relaxing it with the learned potential PET-OMat"}, "ground_state": {"method": "r²SCAN+rVV10", "program": "dft", "energy_above_hull_meV_per_atom": 0, "magnetic_order": "none"}, "notes_on_the_results": {"notes": ["With spin–orbit coupling the valence top is at Γ, so the holes' masses may differ from these."]}, "run_times": {"this_property": ["r²SCAN+rVV10 single point with band energies, 2 runs (8 atoms, 45 k-points): 6 s (bands at 1 k-point) and 12 s (bands at 30 k-points) on 4 vCPUs (AMD EPYC).", "r²SCAN+rVV10 single point with band energies, 5 runs (8 atoms, 45 k-points): from 11 s (bands at 153 k-points) to 14 s (bands at 320 k-points) on 16 vCPUs, summing to 66 s.", "BoltzTraP2, band interpolation and Boltzmann transport (8 atoms, 4 bands, 647 irreducible k-points): 21 s on 4 vCPUs (AMD EPYC).", "Together these used 20 vCPU-minutes."]}}